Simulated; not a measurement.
{"formula": "La4SnCSb", "space_group": "Cmcm", "property": "electric field gradients and quadrupole couplings", "method": {"name": "r²SCAN", "program": "dft", "known_error": "In our tests on 74 crystals, none a known magnet or with a U, 83 quadrupole couplings lay typically 10% from the measured ones, but small ones can be far off, and in four salts with nearly degenerate d orbitals Fe's Mössbauer splittings were mostly 1.6 to 3 times too large."}, "notes": ["The gradients are for atoms at rest. Vzz is the tensor's principal value of largest size. A coupling is the size of eQVzz/h, for the isotope's tabulated quadrupole moment Q (Stone, IAEA, INDC(NDS)-0833, 2021). A site's number counts its element's sites in the structure's order.", "Spin–orbit coupling is left out, which can move the gradients at and beside Sn and Sb. In our tests it moved some heavy elements' by next to nothing, and Bi's in Bi₂Se₃ by over half.", "The gradients are those of the magnetic state, whose order, uneven filling of the orbitals or slight distortion can give a site a gradient or an asymmetry that the structure's symmetry forbids. Where it makes a site's atoms differ, the largest is given. An NQR line leaves out the hyperfine field of that order, which would split it."], "caution": "Some of these results are doubtful; see the notes after them.", "values": {"sites": {"La1": {"Vzz_1e21_V_per_m2": 6.94, "asymmetry": 0.79, "isotope": "139La", "quadrupole_coupling_size_MHz": 34.6, "highest_NQR_line_MHz": 6.91}, "La2": {"Vzz_1e21_V_per_m2": -16.9, "asymmetry": 0.36, "isotope": "139La", "quadrupole_coupling_size_MHz": 84.2, "highest_NQR_line_MHz": 17.8}, "La3": {"Vzz_1e21_V_per_m2": -34.0, "asymmetry": 0.19, "isotope": "139La", "quadrupole_coupling_size_MHz": 169, "highest_NQR_line_MHz": 36.1}, "Sn": {"Vzz_1e21_V_per_m2": -7.45, "asymmetry": 0.12}, "C": {"Vzz_1e21_V_per_m2": 1.42, "asymmetry": 0.01}, "Sb": {"Vzz_1e21_V_per_m2": -6.64, "asymmetry": 0.71, "Vzz_axis": "along b (towards a neighbouring La)", "isotope": "121Sb", "quadrupole_coupling_size_MHz": 87.2, "highest_NQR_line_MHz": 24.2}}}, "structure": {"cell": {"a": 7.157, "b": 17.133, "c": 7.15}, "sites": [["La", "4c", 0, 0.0788, 0.25], ["La", "4c", 0, 0.413, 0.25], ["La", "8d", 0.25, 0.25, 0], ["Sn", "4c", 0, 0.8896, 0.25], ["C", "4c", 0, 0.2719, 0.25], ["Sb", "4c", 0, 0.612, 0.25]], "relaxed_in": "r²SCAN", "starting_structure": "a calculated one from the Alexandria database"}, "ground_state": {"method": "r²SCAN", "program": "dft", "energy_above_hull_meV_per_atom": 54, "magnetic_order": "ferromagnetic"}, "notes_on_the_results": {"notes": ["By Löwdin's projections, Sb's p orbital along the axis of Vzz holds 1.34 electrons, and the two across it 1.31 each on average. These counts move charge from anions to cations, so they compare only between sites with like neighbours, and to about 0.03 electron. In our tests an imbalance of under 0.2 electron followed the gradient poorly.", "At La1, La2, La3, Sn and C, a coarser mesh of k-points may change the gradient by up to a quarter, or by 0.04 × 10²¹ V/m² where it is small.", "The remaining notes are on the crystal's structure and ground state.", "DFT often gives a metal weak moments that the real one lacks, so this one's may not be real."]}, "run_times": {"this_property": ["r²SCAN single point with electric field gradients, 2 runs (14 atoms, spin-polarised): 82 s (200 k-points) and 3.9 min (480 k-points) on 16 vCPUs (Intel Xeon).", "r²SCAN single point (14 atoms, 200 k-points, spin-polarised): 69 s on 16 vCPUs (Intel Xeon).", "Together these used 1.7 vCPU-hours."]}}